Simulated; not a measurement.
{"formula": "CaAuAl4", "space_group": "Cmcm", "property": "electric field gradients and quadrupole couplings", "method": {"name": "r²SCAN", "program": "dft", "known_error": "These runs use's own PAW data, which differ from the ground state's."}, "notes": ["The gradients are for atoms at rest. Vzz is the tensor's principal value of largest size. A coupling is the size of eQVzz/h, for the isotope's tabulated quadrupole moment Q (Stone, IAEA, INDC(NDS)-0833, 2021). A site's number counts its element's sites in the structure's order.", "Spin–orbit coupling is left out, which can move the gradients at and beside Au. In our tests it moved some heavy elements' by next to nothing, and Bi's in Bi₂Se₃ by over half."], "caution": "Some of these results are doubtful; see the notes after them.", "values": {"sites": {"Ca": {"Vzz_1e21_V_per_m2": 2.24, "asymmetry": 0.2, "isotope": "43Ca", "quadrupole_coupling_size_MHz": 2.21, "highest_NQR_line_MHz": 0.473}, "Au": {"Vzz_1e21_V_per_m2": 4.38, "asymmetry": 0.91, "Vzz_axis": "along c", "isotope": "197Au", "quadrupole_coupling_size_MHz": 58.0, "highest_NQR_line_MHz": 32.7}, "Al1": {"Vzz_1e21_V_per_m2": -2.21, "asymmetry": 0.64, "isotope": "27Al", "quadrupole_coupling_size_MHz": 7.84, "highest_NQR_line_MHz": 2.2}, "Al2": {"Vzz_1e21_V_per_m2": -2.74, "asymmetry": 0.24, "isotope": "27Al", "quadrupole_coupling_size_MHz": 9.7, "highest_NQR_line_MHz": 2.88}, "Al3": {"Vzz_1e21_V_per_m2": -1.51, "asymmetry": 0.4, "isotope": "27Al", "quadrupole_coupling_size_MHz": 5.37, "highest_NQR_line_MHz": 1.56}}}, "structure": {"cell": {"a": 4.237, "b": 15.651, "c": 6.945}, "sites": [["Ca", "4c", 0, 0.3776, 0.25], ["Au", "4c", 0, 0.7272, 0.25], ["Al", "4a", 0, 0, 0], ["Al", "4c", 0, 0.5658, 0.25], ["Al", "8f", 0, 0.1779, 0.054]], "relaxed_in": "r²SCAN", "starting_structure": "a calculated one from the Alexandria database"}, "ground_state": {"method": "r²SCAN", "program": "dft", "energy_above_hull_meV_per_atom": 56, "magnetic_order": "none"}, "notes_on_the_results": {"notes": ["At Au, a coarser mesh of k-points changes the gradient by 8%.", "By Löwdin's projections in the DFT code, Au's d orbitals hold 9.50 electrons, and dxy + dx²−y² − (dxz + dyz)/2 − dz² is −0.01, with z along the axis of Vzz. These counts move charge from anions to cations, so they compare only between sites with like neighbours, and to about 0.03 electron. A positive imbalance makes Vzz more positive, but uneven p orbitals, which aren't counted, often outweigh it.", "The gradient at Au is less sure than the known error says. Those of linear gold(I) were 11 to 38% too small, and those of square-planar gold(III) up to 1.9 mm/s off, most of all where the measured one is near zero.", "At Ca, Al1, Al2 and Al3, a coarser mesh of k-points may change the gradient by up to a quarter, or by 0.04 × 10²¹ V/m² where it is small.", "Where the asymmetry is near 1, Vzz's sign and axis say little."]}, "run_times": {"this_property": ["r²SCAN single point with electric field gradients (12 atoms, 800 k-points): 47 s on 4 vCPUs (Intel Xeon).", "r²SCAN single point with electric field gradients on a coarser k-mesh as a check (12 atoms, 384 k-points): 36 s on 4 vCPUs (Intel Xeon).", "r²SCAN single point (12 atoms, 384 k-points): 23 s on 4 vCPUs (AMD EPYC).", "Together these used 7.1 vCPU-minutes."]}}